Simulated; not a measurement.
{"formula": "Sr3NiRh2O9", "space_group": "P-3m1", "property": "magnetic moments under pressure", "method": {"name": "r²SCAN+U (U = 2.4 eV on Ni), from cells of slightly less and more volume with the shape and atoms relaxed, at 0 K", "program": "dft", "known_error": "In our tests of r²SCAN on three strongly magnetic metals, the net moment's fall with pressure was within 12% of the measured one in two of them, but three times too small in YFe₂, and in 29 crystals whose d ln m/d ln V was 1 or more, another meta-GGA found no magnetic order in half, and typically differed by a factor of two in the rest."}, "notes": ["The remaining notes are on the crystal's structure and ground state.", "r²SCAN+U can choose the wrong magnetic order, or give one to a crystal that really has none."], "caution": "The crystal's structure or ground state is in some doubt; see the notes after the results.", "structure": {"cell": {"a": 5.543, "c": 6.809}, "sites": [["Sr", "1a", 0, 0, 0], ["Sr", "2d", "1/3", "2/3", 0.3421], ["Ni", "1b", 0, 0, 0.5], ["Rh", "2d", "1/3", "2/3", 0.8317], ["O", "3e", 0.5, 0, 0], ["O", "6i", 0.1701, 0.8299, 0.6715]], "relaxed_in": "r²SCAN+U (U = 2.4 eV on Ni)", "starting_structure": "a calculated one from the Alexandria database"}, "values": {"log_moment_slope_with_log_volume": 0.03, "hydrostatic_bulk_modulus_GPa": 160}, "ground_state": {"method": "r²SCAN+U", "program": "dft", "energy_above_hull_meV_per_atom": 6, "magnetic_order": "ferromagnetic"}, "notes_on_the_results": {"notes": ["With 2% less and more volume (steps of 0.02 in ln V), and the shape and atoms relaxed, in the same magnetic order, the pressure changes by +3.36 and −3.05 GPa, which is a bulk modulus of 160 GPa. Each 1% of volume changes a by 0.34% and c by 0.33%.", "The integral of the spin density's size, which is 0.41 μB per atom, changes by −0.05% when squeezed and by +0.05% when stretched, so d ln m/d ln V is 0.03. The net moment doesn't change.", "The remaining notes are on the crystal's structure and ground state.", "The Rh ions lie on a symmetry axis and, by a rough count from the net moment, may have their d level partly filled, and no run started from a Jahn–Teller distortion that alternates from ion to ion. So r²SCAN+U could have missed a gap that needs such a distortion, or an order of the orbitals or charges.", "The crystal comes out as a metal with its U, which suits insulators: a U favours moments, and an order of charges or orbitals that would open a gap can be missed.", "The ground state leaves out spin–orbit coupling, which is strong on Rh, and can change or remove the moments, and with them the order and any gap."]}, "run_times": {"this_property": ["r²SCAN+U relaxation in a fixed cell, 5 runs (15 atoms, 486 k-points, spin-polarised): from 21 s (4 steps) to 82 s (5 steps) on 16 vCPUs, summing to 3.2 min."]}}